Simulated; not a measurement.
{"series": "F, at the vacancy that O233 leaves in a stack of orthorhombic HfO₂(100) on amorphous SiO₂, and in stacks of the same bonding, by the share of Zr among Hf and Zr", "what_changes": "the share of Zr among Hf and Zr", "about": "These values are gathered from the members' own records, and the series may have further members that aren't given here. A pair of members is compared in the methods that have both. The methods disagree on it if two put it in opposite orders, each by more than any stated margin, and it's otherwise too close to tell if one is within that margin. Signs are counted likewise. A percentage is null where the mean size is within the margin. Agreement between methods doesn't show that they're right.", "quantities": [{"quantity": "the binding energy against the free atoms or radicals, in eV, with the Fermi level at mid-gap in the material that each member names", "methods_and_checks": [{"for": ["0%: a vacancy of O, with orthorhombic HfO₂"], "about": "Plane-wave PAW DFT, with waves that fade out about a cutoff of 510 eV and end at 561, the one k-point (¼, ¼, ¼) and 0.01 eV of Gaussian smearing. The meta-GGA r²SCAN and the screened hybrid HSE06 each relaxed all the atoms, at a fixed lattice. The learned potential PET-MAD proposed the forms. Each defect is in its lowest held charge, and a group such as OH is whole unless a note says otherwise. A layer's band edges are calculated apart, in the same functional on a k-mesh, and lined up by the potential at its inner atoms. They are the bulk material's, and lack a thin layer's confinement, though a monolayer's are those of the lone sheet. A crystal's have r²SCAN's shift from spin–orbit coupling, which nothing else has, and a glass's lie in the tails of its bands. Against 10 measured activation energies of H₂'s reaction with dangling bonds and of the H's loss, with zero-point terms, HSE06 was 0.35 eV off on average (16% of their size). That missed our marks, but beat predicting no change between like cases. The others' mean misses were: HISS 0.36 eV (17%), r²SCAN 0.39 eV (18%). At the Si and Ge of a channel, its barriers counted from H₂ in the gas were on average 0.33 eV too low (21%), and its energies to free an H atom 0.48 eV too high (18%). Some of the measured barriers count from H₂ dissolved in the oxide, which could move that first error by 0.1 eV (6%) either way. Those are all in Si, SiGe, SiC or SiO₂, and no other material's, passivant's or step's energy was checked. r²SCAN's anharmonic X–H stretches were on average 2.6% from 12 measured ones, some of them on free surfaces. That failed our check, as it did no better between like cases than predicting no change. Against 10 measured levels of dangling bonds at Si and SiC under SiO₂, HSE06 was 0.58 eV off on average (28% of the gap). That failed our check, as it did no better between like cases than predicting no change. On Si its +1/0 levels were on average 0.31 eV too low (28%), and its 0/−1 levels 0.13 eV too high (12%). On SiC those of a C adatom over a second-layer C, which may not be the measured centre, were 2.01 eV too high (62%). Against 46 measured levels of main-group defects in bulk crystals, placed in the middle of such stacks' channels, HSE06 gave a value for 43, and was 0.13 eV off on average (7% of the gap). That missed our marks, but beat predicting no change between like cases. Against 24 measured levels of transition metals placed likewise, HSE06 was 0.18 eV off on average (13% of the gap). That passed our check. Against 9 measured levels in insulators, which are less surely assigned, HSE06 gave a value for 7, and was 0.54 eV off on average (8% of the insulator's calculated gap), mostly too low. That missed our marks, but beat predicting no change between like cases. Against 36 measured valence offsets at insulators, HSE06 was 0.73 eV off on average (36% of their size), mostly too low. That missed our marks, but beat predicting no change between like cases. HSE06's isotropic hyperfine couplings were a median of 22% from 9 measured ones. That missed our marks, but beat predicting no change between like cases. For orthorhombic HfO₂(100) on amorphous SiO₂, the HSE06 barrier for holes from orthorhombic HfO₂ into amorphous SiO₂, as a mean over its interfaces, is 0.52 eV (52%) under the median of 2 laboratories' measurements."}, {"for": ["50%: a vacancy of O, with orthorhombic Hf₀.₅Zr₀.₅O₂"], "about": "Plane-wave PAW DFT, with waves that fade out about a cutoff of 510 eV and end at 561, the one k-point (¼, ¼, ¼) and 0.01 eV of Gaussian smearing. The meta-GGA r²SCAN and the screened hybrid HSE06 each relaxed all the atoms, at a fixed lattice. The learned potential PET-MAD proposed the forms. Each defect is in its lowest held charge, and a group such as OH is whole unless a note says otherwise. A layer's band edges are calculated apart, in the same functional on a k-mesh, and lined up by the potential at its inner atoms. They are the bulk material's, and lack a thin layer's confinement, though a monolayer's are those of the lone sheet. A crystal's have r²SCAN's shift from spin–orbit coupling, which nothing else has, and a glass's lie in the tails of its bands. Against 10 measured activation energies of H₂'s reaction with dangling bonds and of the H's loss, with zero-point terms, HSE06 was 0.35 eV off on average (16% of their size). That missed our marks, but beat predicting no change between like cases. The others' mean misses were: HISS 0.36 eV (17%), r²SCAN 0.39 eV (18%). At the Si and Ge of a channel, its barriers counted from H₂ in the gas were on average 0.33 eV too low (21%), and its energies to free an H atom 0.48 eV too high (18%). Some of the measured barriers count from H₂ dissolved in the oxide, which could move that first error by 0.1 eV (6%) either way. Those are all in Si, SiGe, SiC or SiO₂, and no other material's, passivant's or step's energy was checked. r²SCAN's anharmonic X–H stretches were on average 2.6% from 12 measured ones, some of them on free surfaces. That failed our check, as it did no better between like cases than predicting no change. Against 10 measured levels of dangling bonds at Si and SiC under SiO₂, HSE06 was 0.58 eV off on average (28% of the gap). That failed our check, as it did no better between like cases than predicting no change. On Si its +1/0 levels were on average 0.31 eV too low (28%), and its 0/−1 levels 0.13 eV too high (12%). On SiC those of a C adatom over a second-layer C, which may not be the measured centre, were 2.01 eV too high (62%). Against 46 measured levels of main-group defects in bulk crystals, placed in the middle of such stacks' channels, HSE06 gave a value for 43, and was 0.13 eV off on average (7% of the gap). That missed our marks, but beat predicting no change between like cases. Against 24 measured levels of transition metals placed likewise, HSE06 was 0.18 eV off on average (13% of the gap). That passed our check. Against 9 measured levels in insulators, which are less surely assigned, HSE06 gave a value for 7, and was 0.54 eV off on average (8% of the insulator's calculated gap), mostly too low. That missed our marks, but beat predicting no change between like cases. Against 36 measured valence offsets at insulators, HSE06 was 0.73 eV off on average (36% of their size), mostly too low. That missed our marks, but beat predicting no change between like cases. HSE06's isotropic hyperfine couplings were a median of 22% from 9 measured ones. That missed our marks, but beat predicting no change between like cases."}], "members": [{"member": "0%: a vacancy of O, with orthorhombic HfO₂", "note": "At mid-gap HSE06 has the charge +2 when bare, and +1 with the passivant. Bare: In HSE06 these atoms have left their sites in the clean stack, by up to 1.6 Å: in charge +1, Si169. The energies and levels of such a charge include that rearrangement.", "HSE06": 5.28, "HISS": 5.31, "r²SCAN": 5.8}, {"member": "50%: a vacancy of O, with orthorhombic Hf₀.₅Zr₀.₅O₂", "note": "At mid-gap HSE06 has the charge +2 when bare, and +1 with the passivant.", "HSE06": 4.99, "HISS": 5.02, "r²SCAN": 5.5}], "agreement": {"margin": 0.05, "all methods": {"on_each_member's_sign": {"agree": 2, "disagree": 0}, "on_each_pair's_order": {"agree": 1, "disagree": 0}}, "HISS against HSE06": {"on_each_member's_sign": {"agree": 2, "disagree": 0}, "on_each_pair's_order": {"agree": 1, "disagree": 0}, "mean_difference": 0.03, "mean_absolute_difference_as_percent_of_the_mean_size": 0.6, "mean_absolute_difference_in_changes_between_members_as_percent_of_their_mean_size": 0.0}, "r²SCAN against HSE06": {"on_each_member's_sign": {"agree": 2, "disagree": 0}, "on_each_pair's_order": {"agree": 1, "disagree": 0}, "mean_difference": 0.515, "mean_absolute_difference_as_percent_of_the_mean_size": 10.0, "mean_absolute_difference_in_changes_between_members_as_percent_of_their_mean_size": 3.4}}}, {"quantity": "the energy that passivation takes up, in eV, with atoms exchanged with their elements and the Fermi level at mid-gap in the material that each member names", "methods_and_checks": [{"for": ["0%: a vacancy of O, with orthorhombic HfO₂"], "about": "Plane-wave PAW DFT, with waves that fade out about a cutoff of 510 eV and end at 561, the one k-point (¼, ¼, ¼) and 0.01 eV of Gaussian smearing. The meta-GGA r²SCAN and the screened hybrid HSE06 each relaxed all the atoms, at a fixed lattice. The learned potential PET-MAD proposed the forms. Each defect is in its lowest held charge, and a group such as OH is whole unless a note says otherwise. A layer's band edges are calculated apart, in the same functional on a k-mesh, and lined up by the potential at its inner atoms. They are the bulk material's, and lack a thin layer's confinement, though a monolayer's are those of the lone sheet. A crystal's have r²SCAN's shift from spin–orbit coupling, which nothing else has, and a glass's lie in the tails of its bands. Against 10 measured activation energies of H₂'s reaction with dangling bonds and of the H's loss, with zero-point terms, HSE06 was 0.35 eV off on average (16% of their size). That missed our marks, but beat predicting no change between like cases. The others' mean misses were: HISS 0.36 eV (17%), r²SCAN 0.39 eV (18%). At the Si and Ge of a channel, its barriers counted from H₂ in the gas were on average 0.33 eV too low (21%), and its energies to free an H atom 0.48 eV too high (18%). Some of the measured barriers count from H₂ dissolved in the oxide, which could move that first error by 0.1 eV (6%) either way. Those are all in Si, SiGe, SiC or SiO₂, and no other material's, passivant's or step's energy was checked. r²SCAN's anharmonic X–H stretches were on average 2.6% from 12 measured ones, some of them on free surfaces. That failed our check, as it did no better between like cases than predicting no change. Against 10 measured levels of dangling bonds at Si and SiC under SiO₂, HSE06 was 0.58 eV off on average (28% of the gap). That failed our check, as it did no better between like cases than predicting no change. On Si its +1/0 levels were on average 0.31 eV too low (28%), and its 0/−1 levels 0.13 eV too high (12%). On SiC those of a C adatom over a second-layer C, which may not be the measured centre, were 2.01 eV too high (62%). Against 46 measured levels of main-group defects in bulk crystals, placed in the middle of such stacks' channels, HSE06 gave a value for 43, and was 0.13 eV off on average (7% of the gap). That missed our marks, but beat predicting no change between like cases. Against 24 measured levels of transition metals placed likewise, HSE06 was 0.18 eV off on average (13% of the gap). That passed our check. Against 9 measured levels in insulators, which are less surely assigned, HSE06 gave a value for 7, and was 0.54 eV off on average (8% of the insulator's calculated gap), mostly too low. That missed our marks, but beat predicting no change between like cases. Against 36 measured valence offsets at insulators, HSE06 was 0.73 eV off on average (36% of their size), mostly too low. That missed our marks, but beat predicting no change between like cases. HSE06's isotropic hyperfine couplings were a median of 22% from 9 measured ones. That missed our marks, but beat predicting no change between like cases. For orthorhombic HfO₂(100) on amorphous SiO₂, the HSE06 barrier for holes from orthorhombic HfO₂ into amorphous SiO₂, as a mean over its interfaces, is 0.52 eV (52%) under the median of 2 laboratories' measurements."}, {"for": ["50%: a vacancy of O, with orthorhombic Hf₀.₅Zr₀.₅O₂"], "about": "Plane-wave PAW DFT, with waves that fade out about a cutoff of 510 eV and end at 561, the one k-point (¼, ¼, ¼) and 0.01 eV of Gaussian smearing. The meta-GGA r²SCAN and the screened hybrid HSE06 each relaxed all the atoms, at a fixed lattice. The learned potential PET-MAD proposed the forms. Each defect is in its lowest held charge, and a group such as OH is whole unless a note says otherwise. A layer's band edges are calculated apart, in the same functional on a k-mesh, and lined up by the potential at its inner atoms. They are the bulk material's, and lack a thin layer's confinement, though a monolayer's are those of the lone sheet. A crystal's have r²SCAN's shift from spin–orbit coupling, which nothing else has, and a glass's lie in the tails of its bands. Against 10 measured activation energies of H₂'s reaction with dangling bonds and of the H's loss, with zero-point terms, HSE06 was 0.35 eV off on average (16% of their size). That missed our marks, but beat predicting no change between like cases. The others' mean misses were: HISS 0.36 eV (17%), r²SCAN 0.39 eV (18%). At the Si and Ge of a channel, its barriers counted from H₂ in the gas were on average 0.33 eV too low (21%), and its energies to free an H atom 0.48 eV too high (18%). Some of the measured barriers count from H₂ dissolved in the oxide, which could move that first error by 0.1 eV (6%) either way. Those are all in Si, SiGe, SiC or SiO₂, and no other material's, passivant's or step's energy was checked. r²SCAN's anharmonic X–H stretches were on average 2.6% from 12 measured ones, some of them on free surfaces. That failed our check, as it did no better between like cases than predicting no change. Against 10 measured levels of dangling bonds at Si and SiC under SiO₂, HSE06 was 0.58 eV off on average (28% of the gap). That failed our check, as it did no better between like cases than predicting no change. On Si its +1/0 levels were on average 0.31 eV too low (28%), and its 0/−1 levels 0.13 eV too high (12%). On SiC those of a C adatom over a second-layer C, which may not be the measured centre, were 2.01 eV too high (62%). Against 46 measured levels of main-group defects in bulk crystals, placed in the middle of such stacks' channels, HSE06 gave a value for 43, and was 0.13 eV off on average (7% of the gap). That missed our marks, but beat predicting no change between like cases. Against 24 measured levels of transition metals placed likewise, HSE06 was 0.18 eV off on average (13% of the gap). That passed our check. Against 9 measured levels in insulators, which are less surely assigned, HSE06 gave a value for 7, and was 0.54 eV off on average (8% of the insulator's calculated gap), mostly too low. That missed our marks, but beat predicting no change between like cases. Against 36 measured valence offsets at insulators, HSE06 was 0.73 eV off on average (36% of their size), mostly too low. That missed our marks, but beat predicting no change between like cases. HSE06's isotropic hyperfine couplings were a median of 22% from 9 measured ones. That missed our marks, but beat predicting no change between like cases."}], "members": [{"member": "0%: a vacancy of O, with orthorhombic HfO₂", "note": "At mid-gap HSE06 has the charge +2 when bare, and +1 with the passivant. Bare: In HSE06 these atoms have left their sites in the clean stack, by up to 1.6 Å: in charge +1, Si169. The energies and levels of such a charge include that rearrangement.", "HSE06": -4.51, "HISS": -4.66, "r²SCAN": -4.94}, {"member": "50%: a vacancy of O, with orthorhombic Hf₀.₅Zr₀.₅O₂", "note": "At mid-gap HSE06 has the charge +2 when bare, and +1 with the passivant.", "HSE06": -4.21, "HISS": -4.38, "r²SCAN": -4.65}], "agreement": {"margin": 0.05, "all methods": {"on_each_member's_sign": {"agree": 2, "disagree": 0}, "on_each_pair's_order": {"agree": 1, "disagree": 0}}, "HISS against HSE06": {"on_each_member's_sign": {"agree": 2, "disagree": 0}, "on_each_pair's_order": {"agree": 1, "disagree": 0}, "mean_difference": -0.16, "mean_absolute_difference_as_percent_of_the_mean_size": 3.7, "mean_absolute_difference_in_changes_between_members_as_percent_of_their_mean_size": 6.7}, "r²SCAN against HSE06": {"on_each_member's_sign": {"agree": 2, "disagree": 0}, "on_each_pair's_order": {"agree": 1, "disagree": 0}, "mean_difference": -0.435, "mean_absolute_difference_as_percent_of_the_mean_size": 10.0, "mean_absolute_difference_in_changes_between_members_as_percent_of_their_mean_size": 3.3}}}]}